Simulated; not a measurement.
{"material": "amorphous SiO₂/largely crystalline HfO₂ with an oxide layer of 50% In and 50% Nb, at 10.9×10¹⁴ cations/cm²", "family": "thinner and thicker dipole layers between amorphous silica and largely crystalline hafnia", "design": {"dopant": "Nb", "codopant": "In", "share": 50, "cations": 12}, "added_cations_1e14_per_cm2": {"In": 5.44, "Nb": 5.44}, "method": "Learned potentials made this structure. NEP89 quenched the two films, and PET-MAD relaxed them, and then, with every mass set to 25 u, melted the middle of the stack at 5000 K, held it at 3200 K for 4.5 ps, cooled it to 1400 K in 9 ps and then to 100 K, and relaxed it. r²SCAN at 500 eV (PAW, Γ point, dipole correction) then relaxed it for up to 12 steps, towards 0.12 eV/Å. Atoms tagged 0 stayed where the potentials put them, and those tagged 2 moved as one body. The undoped stacks' and crystalline oxides' values were calculated beforehand in the DFT code, with the same PAW files. A threshold shift is the vacuum step of a blank, which is the same stack with a layer of HfO₂, less this stack's. The blank's layer has as many cations as this one. What HSE06 adds to the blank is taken from a blank with eight. No cell was tested for whether bonds still join the silica to the hafnia.", "check_against_measurements": "At this dose the method failed its check. With La, Al and Y, mean shifts from the blank were 0.37 V off, where predicting no shift gives 0.29, though the three came out in the measured order. From the stack with no layer, which wasn't the check's zero, they were 0.20 V off. The measured values were interpolated or scaled from other doses, and the other elements and quantities are unchecked at this one. No measured shift was compared for In. No measured shift was compared for Nb.", "limits": "There is no silicon channel, gate metal or fixed charge, and the layer was put at the interface by hand. The potentials have no explicit long-range electrostatics. PET-MAD's energies favour large dipoles more than r²SCAN's do, so it probably exaggerates differences between layers. The slab's free faces can set its gap. The melt's height is fixed by an assumed volume for each oxide, which the added thickness mostly repeats.", "note": "This is one small glass. Its step scatters from glass to glass by 0.6 to 1.2 V, depending on the layer, so only the mean of many is a prediction. A state's shares are as the DFT code divides it among the atoms, and another division would give other shares.", "zero_of_the_shifts": "The blank only adds HfO₂ to HfO₂, which should shift nothing, yet its vacuum step lies 0.41 ± 0.05 V from that of the stack with no layer, for an unknown cause. So the zero of these shifts is unsure by about that much, and those from the blank were mostly more negative than the measured ones. This layer's mean shift is negative from the blank and positive from the stack with no layer, so the calculation doesn't show which way it moves a threshold.", "threshold_shift_of_all_cells_V": {"mean": -0.185, "standard_error": 0.071, "cells": 127, "mean_from_the_stack_with_no_layer": 0.226}, "r2SCAN": {"vacuum_step_hafnia_less_silica_eV": -1.783, "slab_gap_eV": 3.46, "highest_filled_state_shares": {"O": 0.96, "Si": 0.02, "Hf": 0.0, "Nb": 0.01, "In": 0.01}, "lowest_empty_state_shares": {"O": 0.35, "Si": 0.0, "Hf": 0.02, "Nb": 0.58, "In": 0.05}, "threshold_shift_V": 0.126, "largest_force_left_eV_per_angstrom": 0.102, "dopants": {"In": {"effective_coordination_number": 4.76, "oxygen_bond_angstrom": 2.125, "share_of_its_oxygens_on_Si": 0.12, "share_of_its_oxygens_on_Hf": 0.32}, "Nb": {"effective_coordination_number": 4.17, "oxygen_bond_angstrom": 1.887, "share_of_its_oxygens_on_Si": 0.2, "share_of_its_oxygens_on_Hf": 0.2}}, "Si_O_Si_bridges": 44, "oxygens_on_one_Si": 8, "O_O_bonds": 0}, "structure_from_the_learned_potentials": {"cell_angstrom": [10.5, 10.5, 31.0], "elements": "O O O O O O O O Si O Si O O O Si O Si O O Si O Si O O Si Si Si O O O Si O O O Si O Si O O O Si O O O O O O O O Si Si Si Si O Si O O O O Si O O Si O Si O Si O O O Si Si Hf O O Hf Hf O O O O Hf O O O O O Hf O Hf O O O O Hf O O Hf O Hf O Hf O O O O O O Hf O O O O Hf Hf Hf O Hf O O Hf O O O Hf O Hf O O O Hf Hf O O Hf O Hf O O O Hf O Hf O Nb Nb O In O O In O O In O O O In O O Nb Nb O O Nb O O O Nb O O O O O O O O O In In", "tags": "001010101101101100101000000111100101010101101000101000101111001110101011212122221212212111121121211212122211222212112122112122122122112111121211111111111111111111111111111111111111", "positions_angstrom": [[5.346, 7.885, 5.555], [6.791, 5.822, 5.956], [8.471, 9.709, 9.935], [0.037, 2.566, 6.771], [6.41, 6.163, 12.035], [3.437, 4.273, 8.19], [0.151, 2.819, 11.622], [1.665, 0.792, 5.803], [3.647, 8.542, 11.372], [6.292, 0.959, 10.325], [1.586, 2.216, 6.565], [7.355, 5.058, 9.983], [9.886, 10.47, 11.936], [2.336, 8.826, 7.302], [7.74, 0.634, 9.622], [1.863, 3.559, 10.021], [7.77, 0.373, 6.404], [4.191, 5.452, 5.932], [5.793, 3.556, 11.264], [1.474, 7.513, 7.778], [4.15, 2.236, 9.72], [8.383, 5.905, 6.225], [7.542, 0.557, 8.0], [5.347, 9.317, 7.752], [9.937, 8.491, 6.015], [5.214, 8.133, 8.866], [2.143, 9.734, 5.94], [0.901, 5.526, 11.49], [5.084, 8.317, 12.108], [3.912, 8.441, 9.77], [9.596, 1.591, 11.818], [5.153, 6.782, 7.951], [8.458, 3.424, 8.091], [10.404, 4.461, 18.136], [2.932, 2.97, 9.005], [4.522, 10.346, 14.142], [5.375, 6.476, 6.354], [7.863, 8.436, 12.065], [8.534, 5.994, 7.851], [2.44, 7.534, 11.737], [9.028, 3.075, 6.593], [4.53, 1.616, 12.242], [9.934, 4.641, 9.706], [8.937, 9.77, 6.105], [10.301, 7.988, 11.158], [9.098, 7.178, 5.479], [3.725, 9.862, 5.5], [1.899, 6.135, 6.998], [8.674, 1.721, 10.454], [8.52, 4.809, 8.961], [6.486, 7.716, 11.54], [2.922, 4.879, 6.759], [5.168, 9.394, 6.123], [10.449, 7.977, 7.47], [9.161, 9.138, 11.299], [0.84, 8.941, 5.236], [6.427, 7.905, 9.917], [2.893, 0.451, 16.354], [9.14, 1.921, 13.35], [3.921, 1.357, 17.302], [6.382, 10.398, 5.69], [2.355, 1.893, 7.952], [1.119, 7.045, 10.928], [3.115, 9.992, 11.818], [5.242, 2.088, 10.882], [8.192, 1.866, 5.896], [3.641, 0.489, 12.968], [2.261, 3.598, 5.968], [1.496, 7.131, 9.348], [8.988, 4.465, 5.741], [0.549, 4.121, 10.74], [6.89, 4.708, 11.485], [3.753, 2.426, 25.338], [6.18, 9.855, 16.652], [2.464, 4.18, 25.708], [5.374, 7.679, 20.445], [1.087, 4.178, 24.239], [10.465, 9.429, 23.942], [7.745, 5.922, 23.748], [7.739, 9.424, 23.747], [3.859, 0.587, 21.922], [3.749, 9.426, 25.339], [6.603, 4.088, 22.041], [5.218, 5.928, 23.941], [4.904, 7.677, 25.76], [6.764, 2.631, 19.767], [2.491, 9.427, 23.756], [5.252, 4.228, 20.314], [1.456, 2.48, 20.234], [0.214, 4.047, 20.306], [8.587, 5.048, 14.946], [7.709, 7.675, 25.7], [6.61, 0.809, 21.992], [8.472, 7.504, 16.775], [1.086, 7.68, 24.24], [9.11, 7.646, 21.839], [2.458, 0.677, 25.71], [2.754, 9.354, 21.669], [1.323, 7.684, 22.067], [3.755, 5.926, 25.336], [9.118, 0.792, 21.751], [6.338, 4.178, 24.234], [4.468, 0.518, 18.494], [10.15, 7.679, 25.764], [4.905, 4.177, 25.761], [2.461, 7.68, 25.712], [5.202, 1.989, 16.467], [1.305, 5.89, 20.129], [8.998, 9.426, 25.331], [2.495, 5.93, 23.755], [10.467, 2.429, 23.942], [5.214, 9.429, 23.944], [1.329, 4.211, 22.098], [9.0, 2.428, 25.332], [5.214, 0.53, 20.393], [0.174, 0.665, 20.352], [4.901, 0.678, 25.763], [2.828, 2.416, 21.697], [7.708, 0.68, 25.696], [10.148, 0.678, 25.76], [0.077, 7.789, 20.413], [3.914, 6.056, 19.901], [7.711, 4.18, 25.709], [6.62, 7.678, 22.108], [6.331, 0.679, 24.231], [7.742, 2.436, 23.748], [8.024, 9.49, 21.612], [10.47, 5.93, 23.947], [10.152, 4.176, 25.762], [1.357, 0.615, 22.049], [1.084, 0.678, 24.238], [8.999, 5.926, 25.334], [3.051, 8.379, 17.421], [9.131, 4.229, 21.556], [6.334, 7.678, 24.23], [4.301, 2.405, 20.32], [2.708, 5.934, 21.69], [3.889, 7.582, 21.962], [1.472, 9.337, 20.037], [2.493, 2.425, 23.757], [7.92, 5.943, 21.654], [5.215, 2.429, 23.943], [7.947, 2.457, 21.467], [9.465, 2.391, 19.754], [4.976, 8.498, 16.916], [8.19, 3.308, 14.226], [5.498, 7.425, 15.527], [9.823, 2.094, 17.505], [0.435, 7.465, 18.227], [5.026, 4.125, 18.23], [1.367, 9.529, 17.569], [6.512, 5.899, 20.25], [0.41, 2.415, 15.691], [6.771, 3.098, 17.657], [8.216, 2.669, 16.293], [5.606, 7.612, 18.341], [3.108, 3.502, 14.883], [6.181, 0.68, 14.936], [8.566, 0.31, 17.6], [9.147, 6.247, 19.78], [4.096, 4.206, 16.456], [8.659, 9.503, 16.346], [2.927, 2.673, 17.298], [2.274, 1.144, 13.635], [9.317, 6.004, 17.943], [10.473, 9.483, 16.047], [7.976, 10.13, 14.77], [3.867, 4.286, 21.836], [2.105, 1.997, 15.297], [8.027, 4.176, 12.479], [0.691, 0.78, 18.35], [6.632, 9.428, 20.196], [6.556, 2.56, 14.137], [9.464, 9.451, 20.099], [5.684, 4.638, 15.676], [7.738, 5.12, 17.659], [4.136, 9.283, 20.205], [3.026, 5.637, 16.744], [7.09, 6.171, 15.7], [2.451, 6.593, 18.417]]}, "structure_after_r2SCAN": {"cell_angstrom": [10.5, 10.5, 31.0], "elements": "O O O O O O O O Si O Si O O O Si O Si O O Si O Si O O Si Si Si O O O Si O O O Si O Si O O O Si O O O O O O O O Si Si Si Si O Si O O O O Si O O Si O Si O Si O O O Si Si Hf O O Hf Hf O O O O Hf O O O O O Hf O Hf O O O O Hf O O Hf O Hf O Hf O O O O O O Hf O O O O Hf Hf Hf O Hf O O Hf O O O Hf O Hf O O O Hf Hf O O Hf O Hf O O O Hf O Hf O Nb Nb O In O O In O O In O O O In O O Nb Nb O O Nb O O O Nb O O O O O O O O O In In", "tags": "001010101101101100101000000111100101010101101000101000101111001110101011212122221212212111121121211212122211222212112122112122122122112111121211111111111111111111111111111111111111", "positions_angstrom": [[5.346, 7.885, 5.555], [6.791, 5.822, 5.956], [8.43, 9.692, 9.937], [0.037, 2.566, 6.771], [6.376, 6.176, 12.049], [3.437, 4.273, 8.19], [0.1, 2.836, 11.665], [1.665, 0.792, 5.803], [3.625, 8.59, 11.369], [6.296, 0.974, 10.355], [1.586, 2.216, 6.565], [7.334, 5.066, 9.967], [9.876, 10.467, 11.902], [2.336, 8.826, 7.302], [7.724, 0.628, 9.612], [1.823, 3.517, 10.011], [7.77, 0.373, 6.404], [4.191, 5.452, 5.932], [5.79, 3.558, 11.29], [1.474, 7.513, 7.778], [4.144, 2.249, 9.742], [8.383, 5.905, 6.225], [7.542, 0.557, 8.0], [5.347, 9.317, 7.752], [9.937, 8.491, 6.015], [5.214, 8.133, 8.866], [2.143, 9.734, 5.94], [0.925, 5.52, 11.493], [5.066, 8.371, 12.11], [3.916, 8.47, 9.773], [9.541, 1.587, 11.774], [5.153, 6.782, 7.951], [8.458, 3.424, 8.091], [10.01, 4.815, 18.0], [2.932, 2.97, 9.005], [4.22, 10.453, 14.206], [5.375, 6.476, 6.354], [7.856, 8.423, 12.071], [8.534, 5.994, 7.851], [2.436, 7.555, 11.734], [9.028, 3.075, 6.593], [4.487, 1.614, 12.259], [9.918, 4.656, 9.733], [8.937, 9.77, 6.105], [10.29, 7.976, 11.148], [9.098, 7.178, 5.479], [3.725, 9.862, 5.5], [1.899, 6.135, 6.998], [8.699, 1.714, 10.37], [8.52, 4.809, 8.961], [6.46, 7.734, 11.546], [2.922, 4.879, 6.759], [5.168, 9.394, 6.123], [10.449, 7.977, 7.47], [9.148, 9.126, 11.286], [0.84, 8.941, 5.236], [6.416, 7.902, 9.927], [2.421, 0.783, 16.163], [8.903, 1.872, 13.229], [3.415, 1.71, 17.121], [6.382, 10.398, 5.69], [2.355, 1.893, 7.952], [1.122, 7.044, 10.926], [3.031, 10.028, 11.799], [5.229, 2.094, 10.909], [8.192, 1.866, 5.896], [3.449, 0.578, 12.951], [2.261, 3.598, 5.968], [1.499, 7.129, 9.349], [8.988, 4.465, 5.741], [0.536, 4.116, 10.754], [6.884, 4.725, 11.475], [3.252, 2.769, 25.2], [5.571, 10.256, 16.67], [1.963, 4.522, 25.57], [4.901, 8.023, 20.278], [0.586, 4.52, 24.1], [9.964, 9.771, 23.803], [7.244, 6.264, 23.609], [7.238, 9.766, 23.609], [3.358, 0.907, 21.784], [3.249, 9.769, 25.2], [6.113, 4.436, 21.909], [4.717, 6.27, 23.802], [4.403, 8.019, 25.621], [6.327, 3.07, 19.596], [1.99, 9.769, 23.617], [4.761, 4.59, 20.16], [1.017, 2.82, 20.101], [-0.253, 4.366, 20.146], [8.323, 5.126, 14.862], [7.208, 8.018, 25.561], [6.115, 1.161, 21.845], [8.248, 7.667, 16.389], [0.586, 8.022, 24.102], [8.624, 7.975, 21.698], [1.958, 1.019, 25.572], [2.272, 9.674, 21.531], [0.823, 8.014, 21.93], [3.254, 6.269, 25.198], [8.631, 1.157, 21.607], [5.838, 4.52, 24.095], [3.834, 0.999, 18.432], [9.649, 8.022, 25.625], [4.405, 4.519, 25.622], [1.96, 8.022, 25.573], [4.706, 2.341, 16.308], [0.835, 6.22, 19.969], [8.497, 9.769, 25.193], [1.994, 6.273, 23.616], [9.967, 2.771, 23.804], [4.713, 9.771, 23.805], [0.831, 4.559, 21.955], [8.499, 2.77, 25.193], [4.703, 0.847, 20.254], [-0.286, 0.984, 20.234], [4.4, 1.02, 25.624], [2.366, 2.77, 21.576], [7.207, 1.022, 25.558], [9.647, 1.02, 25.622], [-0.414, 8.123, 20.265], [3.432, 6.406, 19.753], [7.21, 4.522, 25.57], [6.131, 8.02, 21.96], [5.83, 1.021, 24.092], [7.241, 2.778, 23.61], [7.538, 9.837, 21.48], [9.97, 6.272, 23.809], [9.652, 4.518, 25.624], [0.862, 0.942, 21.923], [0.584, 1.02, 24.1], [8.499, 6.268, 25.196], [2.662, 8.655, 17.244], [8.643, 4.557, 21.375], [5.833, 8.021, 24.092], [3.894, 2.758, 20.286], [2.214, 6.281, 21.55], [3.407, 7.916, 21.82], [0.997, 9.651, 19.902], [1.992, 2.767, 23.618], [7.44, 6.281, 21.507], [4.714, 2.771, 23.804], [7.439, 2.81, 21.316], [9.031, 2.683, 19.566], [4.591, 8.74, 16.692], [8.124, 3.344, 14.195], [5.312, 7.725, 15.33], [9.37, 2.225, 17.374], [-0.028, 7.816, 18.064], [4.454, 4.44, 18.074], [1.016, 9.861, 17.375], [6.039, 6.24, 20.106], [-0.143, 2.661, 15.399], [6.276, 3.547, 17.474], [7.746, 2.776, 16.285], [5.17, 7.923, 18.188], [2.597, 3.82, 14.66], [5.85, 0.956, 14.933], [8.359, 0.259, 17.342], [8.672, 6.589, 19.612], [3.606, 4.521, 16.233], [8.544, 9.604, 15.982], [2.384, 3.011, 17.018], [2.078, 1.344, 13.49], [8.919, 6.32, 17.776], [10.348, 9.784, 15.65], [7.545, 10.26, 14.611], [3.38, 4.655, 21.699], [1.627, 2.292, 15.068], [8.057, 4.212, 12.428], [0.32, 1.076, 18.227], [6.15, 9.775, 20.061], [6.43, 2.762, 14.073], [8.99, 9.799, 20.002], [5.261, 4.903, 15.556], [7.307, 5.468, 17.463], [3.644, 9.609, 20.047], [2.578, 5.976, 16.543], [6.782, 6.331, 15.383], [1.99, 6.904, 18.244]]}, "run_times": ["melt and quench of 2 cells with the learned potential PET-MAD, 64 runs (180 atoms): 2,372 to 5,645 s each on 4 vCPUs (AMD EPYC, Intel Xeon).", "r²SCAN relaxation, 128 runs (180 atoms): 135 to 1,018 s each on 16 vCPUs (AMD EPYC, Intel Xeon).", "HSE06 single point, 4 runs (180 atoms): 771 to 895 s each on 16 vCPUs (AMD EPYC)."]}